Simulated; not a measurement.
{"fragment": "CCCHC(C)O", "formula": "C5HO", "face": "Rh(100)", "about": "Part of a network of reactions for the thermal atomic layer deposition of Rh on itself. The slab was cut from the crystal at rev-vdW-DF2's lattice (a = 3.811 Å), and is 7.6 Å thick, with its lowest 60% of atoms held. In rev-vdW-DF2 its surface energy is 14% above that of the lowest face that was tried, (111). In rev-vdW-DF2's tests of this slab with Cl, CO and an adatom, a finer k-mesh than the energies' moved an energy of adsorption by up to 0.01 eV (0.6%), a wider cell (where the site was the same) by 0.007 eV (0.4%), and more held layers by 0.02 eV (1.1%), where the percentages are of those energies' mean size.", "method": "Plane-wave PAW DFT. rev-vdW-DF2 made the structures and vibrations, from starts that learned potentials proposed, and r²SCAN+rVV10, optB88-vdW and RPBE are single points on those structures. optB88-vdW is close kin to rev-vdW-DF2, so their agreement shows little, and RPBE has no dispersion, so it binds large fragments too weakly. A star marks what is adsorbed. Each fragment is alone in its cell on a clean face, where a film that grows is crowded and rough. Energies are electronic, with no zero-point energy unless they say so. The slab is Rh80, with its lowest 48 atoms held, in a cell of 1.16 nm² by 25 Å, with a dipole correction. Its k-mesh is 2×2 shifted for structures and 3×3 for energies, which are extrapolated from a Gaussian smearing of 0.2 eV. Each energy had a search for lower electronic states. rev-vdW-DF2's also tested for a magnet, and the other methods have spin only where it found one. Free molecules and solids were relaxed in rev-vdW-DF2 too, in cells and meshes of their own, and each method has one cutoff for them and the slab. Atoms count as bonded within 1.22 times the sum of their covalent radii plus 0.1 Å, and hollows of different stacking aren't told apart. Wavenumbers are with the slab held still, so by the reduced mass the stretch of a bond to one of its atoms is too low, by up to about half where that atom is much the lighter.", "search": "The learned potential PET-MAD relaxed 112 starts, which were made by docking it at random sites. It then tried 96 changes to the lowest. Another learned potential relaxed 144 more starts. DFT relaxed 5 of the proposed structures.", "known_errors": ["Against 9 binding energies of H, O and small molecules on Ru, Rh and Ir, derived from measurements, the mean absolute error was 0.33 eV (29% of the mean size) in rev-vdW-DF2, 0.49 (43%) in r²SCAN+rVV10, 0.33 (29%) in optB88-vdW and 0.29 (25%) in RPBE. In rev-vdW-DF2, all of them were too strong. RPBE's error is mostly that of NH₃ and two alkanes, which it binds too weakly or not at all. In rev-vdW-DF2, 7 differences between them of over 0.2 eV (0.61 on average) were 25% off, and 100% had the right sign. So rev-vdW-DF2 missed our pass mark (0.2 eV and 25%, with differences under 50% off and 85% right in sign). Trends between faces are barely tested. No measured case had a halogen, a precursor or a large ligand, or was on Mo or a compound.", "A random 75 early fragments were searched again, about three times as hard and from another seed. In rev-vdW-DF2 that found a state over 0.1 eV lower (3% of a mean formation energy) in 6 of them, by at most 0.8 eV. The larger ones among them had had about 50 to 65 starts on PET-MAD, where later ones have 112."], "first_starts_that_became_something_else_on_PET-MAD": {"CCCHCCO*": 3, "cyclo[C(O)CCCCH]*": 3, "CCCC(C)O* + H*": 1, "cyclo[C(CHCC)CO]*": 1}, "formation_energy_eV": {"reaction": "5 CH4(g) + H2O(g) → CCCHC(C)O* + 10.5 H2(g)", "rev-vdW-DF2": 6.25, "r²SCAN+rVV10": 6.86, "optB88-vdW": 6.38, "RPBE": 8.03, "range": "1.78 eV, 26% of their mean size (0.61 eV without RPBE)", "signs": "agree"}, "in_rev-vdW-DF2": {"bonded": "C to 3 Rh; C to 2 Rh; C to 1 Rh; C to 4 Rh", "bonds_to_the_slab_Å": {"C1–Rh(s)": [1.91, 2.02, 2.29], "C2–Rh(s)": [2.08, 2.15], "C3–Rh(s)": [2.17], "C6–Rh(s)": [2.06, 2.12, 2.13, 2.17]}, "own_bonds_Å": {"C1–C2": 1.38, "C2–C3": 1.42, "C3–H4": 1.09, "C3–C5": 1.54, "C5–C6": 1.52, "C5–O7": 1.21}, "bader_charge_e": -0.95, "bader_charges_e": {"C1": -0.3, "C2": -0.2, "C3": -0.07, "H4": 0.1, "C5": 1.03, "C6": -0.43, "O7": -1.06}, "work_function_eV": {"clean": 5.37, "with_it": 5.71}, "d_band_centre_of_the_bonded_atoms_when_clean_eV": -1.69, "largest_move_of_a_slab_atom_Å": 0.18, "wavenumbers_cm-1": "65 154 190 274 290 337 360 415 462 520 537 565 697 801 823 962 1033 1207 1406 1677 3083", "poses_and_their_eV_above_it_on_the_structures_mesh": [["C to 3 Rh; C to 2 Rh; C to 1 Rh; C to 4 Rh", 0.0], ["C to 4 Rh (×2); C to 1 Rh", 0.06], ["C to 3 Rh; C to 2 Rh (×2); C to 1 Rh; C to 4 Rh; O to 1 Rh", 0.13], ["C to 2 Rh (×2); C to 1 Rh (×2); C to 3 Rh; O to 1 Rh", 0.15], ["C to 2 Rh (×2); C to 1 Rh; C to 4 Rh", 0.16]], "structure_Å": "C1 0.00 0.00 1.06; C2 -1.24 0.20 1.63; C3 -1.76 1.36 2.27; H4 -2.67 1.34 2.87; C5 -0.84 2.58 2.43; C6 -0.35 2.93 1.03; O7 -0.69 3.21 3.45; Rh(s) -1.74 -1.18 0.16; Rh(s) 1.07 -1.23 0.07; Rh(s) 0.97 1.52 0.15; Rh(s) -1.81 1.61 0.12; Rh(s) -1.70 4.25 0.05; Rh(s) 0.97 4.19 0.09"}, "run_times": ["a search for a fragment's poses with the learned potential PET-MAD (87 atoms): 749 s on 16 vCPUs (AMD EPYC).", "relaxations with a learned potential, and not DFT (87 atoms): 35 s on one shared H100.", "rev-vdW-DF2 relaxation of a slab, 6 runs (80 to 87 atoms): 67 to 280 s each on 16 vCPUs (AMD EPYC, Intel Xeon).", "rev-vdW-DF2 single point on a slab, with a search for lower electronic states, 4 runs (80 to 87 atoms): 36 to 1,477 s each on 16 vCPUs (AMD EPYC, Intel Xeon).", "r²SCAN+rVV10 single point on a slab, with a search for lower electronic states, 2 runs (80 to 87 atoms): 157 to 229 s each on 16 vCPUs (AMD EPYC).", "optB88-vdW single point on a slab, with a search for lower electronic states, 2 runs (80 to 87 atoms): 64 to 129 s each on 16 vCPUs (AMD EPYC, Intel Xeon).", "RPBE single point on a slab, with a search for lower electronic states, 2 runs (80 to 87 atoms): 105 to 153 s each on 16 vCPUs (Intel Xeon).", "rev-vdW-DF2 force constants of an adsorbate by finite differences in the DFT code, 2 runs (87 atoms): 447 to 546 s each on 16 vCPUs (AMD EPYC)."]}